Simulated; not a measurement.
{"formula": "Mg2Ni3O8", "space_group": "C2/m", "property": "surface energy and band edges", "of": {"face": "(1 1 0)", "terminations": ["O, with Mg at 0.28 Å beneath it as cut", "O, with O at 1.04 Å beneath it as cut"]}, "method": {"name": "r²SCAN+U (U = 2.4 eV on Ni) on a slab", "program": "dft"}, "notes": ["The cut breaks 11.5 Mg–O (2.02 to 2.03 Å) and 7.7 Ni–O (1.83 Å) bonds per nm², for the two new faces together.", "The slab's two sides differ, so its energy and stress are their means, and any pair of numbers is in the order of the terminations.", "With a U, the d or f electrons at a face may have several states, and no other was sought.", "The slab is bare and stoichiometric. A learned potential (PET-OMat) chose its cut.", "The remaining notes are on the crystal's structure and ground state.", "In a compound of low-spin Fe, Co or Ni without moments, the gap in r²SCAN+U can be too wide as well as too narrow."], "caution": "Some of these results are doubtful; see the notes after them.", "values": {"mean_surface_energy_J_per_m2": null, "ionisation_energy_eV": null, "electron_affinity_eV": null}, "structure": {"cell": {"a": 9.949, "b": 5.584, "c": 4.742, "beta": 108.07}, "sites": [["Mg", "4i", 0.2804, 0, 0.8562], ["Ni", "2a", 0, 0, 0], ["Ni", "4h", 0, 0.2544, 0.5], ["O", "4i", 0.103, 0, 0.402], ["O", "4i", 0.3918, 0, 0.564], ["O", "8j", 0.1122, 0.2263, 0.8911]], "relaxed_in": "r²SCAN+U (U = 2.4 eV on Ni)", "starting_structure": "a calculated one from the Alexandria database", "slab": {"atoms": 65, "thickness_A": 24.0, "surface_cell": {"a": 4.74, "b": 5.7, "gamma": 105.7}}}, "ground_state": {"method": "r²SCAN+U", "program": "dft", "energy_above_hull_meV_per_atom": 74, "magnetic_order": "none"}, "notes_on_the_results": {"notes": ["As cut, the slab has an electric field inside, from a polar cut or from charge that passes between its sides, and it wasn't relaxed. Another termination of this face needn't have one. Such a field tilts a slab's levels, and makes its energy depend on its thickness. So its figures are unreliable, and none is given as a value.", "The remaining notes are on the crystal's structure and ground state.", "Learned potentials relaxed some other structures of this formula and put them higher, and DFT didn't calculate them, so one may still be lower."], "on_the_method": {"known_error": "None applies, since it gives no value."}}, "run_times": {"this_property": ["The learned potential PET-OMat, first guess at the structure, which DFT may not use (13 atoms): 13 s on 4 vCPUs (AMD EPYC).", "The learned potential PET-OMat, screening and relaxations of candidate slabs, 3 runs (at most 128 atoms): from 2.0 min (1 face) to 12 min (15 faces) on 16 vCPUs (AMD EPYC), summing to 16 min.", "r²SCAN+U relaxation in a fixed cell (39 atoms, 12 k-points, cell with vacuum, 6 steps): 31 s on 4 vCPUs (AMD EPYC 9R45).", "r²SCAN+U relaxation in a fixed cell, 5 runs (cell with vacuum): from 23 s (39 atoms, 9 k-points, 7 steps) to 59 s (65 atoms, 16 k-points, 5 steps) on 16 vCPUs, summing to 3.4 min.", "r²SCAN+U single point, 10 runs: from 9 s (13 atoms, 120 k-points) to 38 s (13 atoms, 288 k-points) on 4 vCPUs, summing to 4.0 min.", "r²SCAN+U single point, 13 runs: from 14 s (39 atoms, 12 k-points, cell with vacuum) to 6.2 min (130 atoms, 60 k-points, cell with vacuum) on 16 vCPUs, summing to 26 min.", "r²SCAN+U single point with band energies, 3 runs (65 atoms, cell with vacuum): from 86 s (36 k-points, bands at 28 k-points) to 1.8 min (36 k-points, bands at 24 k-points) on 16 vCPUs (Intel Xeon), summing to 4.9 min.", "r²SCAN+U single point with band energies, 2 runs (13 atoms, bands at 1 k-point): 9 s (60 k-points) and 12 s (135 k-points) on 4 vCPUs (Intel Xeon).", "HSE06 single point with band energies (13 atoms, 135 k-points, bands at 4 k-points): 45 s on 16 vCPUs (Intel Xeon).", "HSE06 single point, 3 runs (39 atoms, cell with vacuum): from 50 s (12 k-points) to 83 s (9 k-points) on 16 vCPUs, summing to 3.3 min.", "Together these used 15 vCPU-hours.", "These runs were for 5 cuts of its faces together."]}}